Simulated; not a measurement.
{"formula": "Ag5BiO4", "space_group": "P2_1/c", "property": "surface energy and band edges", "of": {"face": "(0 1 0)", "terminations": ["half a plane of Ag, with O at 0.83 Å beneath it as cut", "half a plane of Ag, with O at 0.83 Å beneath it as cut"]}, "method": {"name": "r²SCAN on a slab, with HSE06 for the band edges that are marked so", "program": "dft", "known_error": "In our tests on ten faces, ionisation energies were on average 0.4 eV off in HSE06 and 0.8 in r²SCAN, and up to 1.1 and 1.7 too low (MgO), and seven faces' affinities 0.3 and 0.4 eV off on average, and up to 0.9 and 1.2; the surface energy is untested."}, "notes": ["The band edges are the crystal's own, and leave out the face's states in the gap, which either side may hold.", "The cut leaves half of one plane on each side, and a face that ends in a whole plane can have very different values.", "The slab's two sides end in the same planes, but their atoms may lie differently, so its energy and stress are their means, and any pair of numbers has one for each.", "The slab is bare and stoichiometric. A learned potential (PET-OMat) chose its cut and starting positions, from which r²SCAN relaxed it, with its middle held. A reconstruction may have been missed.", "The remaining notes are on the crystal's structure and ground state.", "r²SCAN puts Cu's and Ag's filled d levels too high, so such a compound's gap is typically 0.8 to 1.5 eV too narrow, and can close."], "caution": "Some of these results are doubtful; see the notes after them.", "values": {"mean_surface_energy_J_per_m2": 0.74, "ionisation_energy_eV": [4.83, 5.02], "electron_affinity_eV": [3.02, 3.21], "ionisation_energy_hse06_eV": [5.19, 5.4], "electron_affinity_hse06_eV": [2.63, 2.84], "empty_surface_states_below_conduction_bottom_eV": 0.45, "mean_tensile_surface_stress_averaged_over_directions_N_per_m": 0.2, "outer_atoms_move_out_from_slab_middle_A": [{"Ag": {"least": -0.8, "greatest": -0.43}}, {"Ag": {"least": -0.95, "greatest": -0.82}}]}, "structure": {"cell": {"a": 5.902, "b": 8.885, "c": 13.746, "beta": 113.9}, "sites": [["Ag", "2a", 0, 0, 0], ["Ag", "2d", 0.5, 0, 0.5], ["Ag", "4e", 0.1121, 0.1409, 0.6472], ["Ag", "4e", 0.1156, 0.2305, 0.3751], ["Ag", "4e", 0.209, 0.5085, 0.7451], ["Ag", "4e", 0.3743, 0.7278, 0.1224], ["Bi", "4e", 0.4161, 0.6202, 0.3769], ["O", "4e", 0.0535, 0.6339, 0.3795], ["O", "4e", 0.1952, 0.593, 0.1943], ["O", "4e", 0.4314, 0.1377, 0.9422], ["O", "4e", 0.4667, 0.6379, 0.8704]], "relaxed_in": "r²SCAN", "starting_structure": "a measured one from the Crystallography Open Database", "slab": {"atoms": 120, "thickness_A": 26.7, "surface_cell": {"a": 5.9, "b": 12.57, "gamma": 91.5}}}, "ground_state": {"method": "r²SCAN", "program": "dft", "energy_above_hull_meV_per_atom": 0, "magnetic_order": "none"}, "notes_on_the_results": {"notes": ["Relaxing forms new Ag–O bonds of 2.13 Å in place of severed ones.", "It moves Ag atoms by up to 1.4 Å, so the values are of a face that has rearranged, and may no longer end as it was cut.", "The cut breaks 8.1 Ag–O (2.10 to 2.19 Å) and 2.7 Bi–O (2.45 Å) bonds per nm², besides 12.1 Ag–Ag (2.91 to 3.18 Å) contacts, for the two new faces together.", "The values leave out spin–orbit coupling, which takes the crystal's gap from 1.81 to 1.76 eV, and can move both band edges.", "Another cut of this face, which the learned potential puts about as low or lower, wasn't calculated to the end or failed a check."]}, "run_times": {"this_property": ["The learned potential PET-OMat, first guess at the structure, which DFT may not use (40 atoms): 18 s on 4 vCPUs (Intel Xeon).", "The learned potential PET-OMat, screening and relaxations of candidate slabs, 4 runs: from 88 s (at most 128 atoms, 1 face) to 9.4 min (at most 128 atoms, 12 faces) on 16 vCPUs, summing to 16 min.", "r²SCAN relaxation in a fixed cell, 8 runs (cell with vacuum): from 43 s (40 atoms, 6 k-points, 9 steps) to 3.7 min (120 atoms, 6 k-points, 8 steps) on 16 vCPUs (AMD EPYC), summing to 17 min.", "r²SCAN single point, 19 runs: from 12 s (40 atoms, 30 k-points) to 15 min (120 atoms, 50 k-points, cell with vacuum) on 16 vCPUs (AMD EPYC), summing to 35 min.", "r²SCAN single point (40 atoms, 6 k-points, cell with vacuum): 50 s on 4 vCPUs (AMD EPYC).", "r²SCAN single point with band energies, 5 runs: from 15 s (40 atoms, 18 k-points, bands at 1 k-point) to 7.6 min (120 atoms, 8 k-points, bands at 22 k-points, cell with vacuum) on 16 vCPUs (AMD EPYC), summing to 21 min.", "r²SCAN single point with band energies (40 atoms, 16 k-points, bands at 1 k-point): 37 s on 4 vCPUs (AMD EPYC).", "HSE06 single point with band energies (40 atoms, 16 k-points, bands at 4 k-points): 61 s on 32 vCPUs (AMD EPYC).", "HSE06 single point, 4 runs (cell with vacuum): from 79 s (40 atoms, 6 k-points) to 4.6 min (80 atoms, 4 k-points) on 16 vCPUs (AMD EPYC), summing to 12 min.", "Together these used 28 vCPU-hours.", "These runs were for 5 cuts of its faces together."]}}